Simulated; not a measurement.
{"formula": "AlSBr", "space_group": "C2/m", "property": "orbital make-up of the electronic states", "method": {"name": "r²SCAN+rVV10, with Löwdin's projections of the states", "program": "our DFT code", "known_error": "In our tests on 61 crystals, our DFT code and VASP agreed within 0.05 eV on a centre and 1 point on a share nine times in ten, but another choice of orbitals often changes a share by 10 to 60% of itself, and typically moves a centre by 0.1 eV, or by 0.3 for an early metal's d and 0.7 for a metal's p."}, "notes": ["Our DFT code projects the states on free atoms' orbitals, made orthogonal by Löwdin's method, and our own script averages over energy, so counts and shares are approximate.", "A shell's centre is the mean energy of the middle 80% of its filled states, over all its element's atoms, and its marks are the means around their 10% and 90% points. Its count includes its share of the bonds, so a formally empty shell has one too.", "Energies are from the valence-band top, and states are counted down to −17 eV. A shell may have gaps between its marks, so its centre is a mean and needn't be a level. Weight in a distant band can pull a mark far out, and the centre too.", "The shares of the highest filled and the lowest empty state are means over any states that are degenerate with them. Those within 0.3 eV can differ, since a flatter band nearby can outweigh that state.", "These states are calculated without spin–orbit coupling, which would split Br 4p.", "The remaining notes are on the crystal's structure and ground state.", "The gap in r²SCAN+rVV10 is typically 20 to 30% too narrow, by our tests."], "caution": "Some of these results are doubtful; see the notes after them.", "values": {"filled_shells": {"Al 3p": {"electrons_per_atom": 1.6, "centre_eV": null, "lower_mark_eV": null, "upper_mark_eV": -1.8}, "S 3p": {"electrons_per_atom": 4.7, "centre_eV": -2.43, "lower_mark_eV": -4.9, "upper_mark_eV": -0.9}, "Br 4p": {"electrons_per_atom": 5.4, "centre_eV": -1.57, "lower_mark_eV": -3.6, "upper_mark_eV": -0.4}}, "shares_within_0.3_eV_of_the_valence_band_top_percent": {"Br 4p": 89, "S 3p": 9, "Al 3p": 1, "the rest": 1}, "shares_within_0.3_eV_of_the_conduction_band_bottom_percent": {"Al 3p": 34, "S 3p": 6, "Br 4p": 2, "the rest": 58}, "shares_of_the_highest_filled_state_percent": {"Br 4p": 96, "S 3p": 2, "Al 3p": 2, "the rest": 1}, "shares_of_the_lowest_empty_state_percent": {"Al 3p": 37, "S 3p": 6, "Br 4p": 1, "the rest": 57}}, "structure": {"cell": {"a": 14.005, "b": 3.695, "c": 6.666, "beta": 115.66}, "sites": [["Al", "4i", 0.1744, 0, 0.0446], ["S", "4i", 0.3577, 0, 0.1791], ["Br", "4i", 0.1122, 0, 0.3046]], "relaxed_in": "r²SCAN+rVV10", "starting_structure": "a calculated one from the Alexandria database"}, "ground_state": {"method": "r²SCAN+rVV10", "program": "our DFT code", "energy_above_hull_meV_per_atom": 15, "magnetic_order": "none"}, "notes_on_the_results": {"notes": ["Part of Al 3p lies far down, among the s bands, which pull its lower mark down to −13.6 eV, and can pull its centre too, which comes out at −6.30 eV, so neither is given as a value.", "The rest of the states lies in shells that aren't named, such as most elements' outer s, or in no orbital, as between the atoms. At the conduction-band bottom it is so large that the named shells are a poor description.", "The remaining notes are on the crystal's structure and ground state.", "The crystal lies 15 meV per atom above another structure of this formula, one from Alexandria in space group Pca2_1."]}, "run_times": {"this_property": ["Our DFT code, r²SCAN+rVV10 single point with density of states (6 atoms, 196 k-points, 2,304-point k-mesh for the density of states): 65 s on 16 vCPUs (Intel Xeon)."]}}